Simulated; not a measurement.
{"formula": "Li2Ag2HgF6", "space_group": "C2/m", "property": "band gap", "method": {"name": "HSE06, without phonons or spin–orbit coupling, but for the values that name the coupling", "program": "dft", "known_error": "In our tests on 80 compounds of Cu or Ag, HSE06 missed the measured gap by 0.35 eV on average, and was usually too narrow."}, "notes": ["The change that spin–orbit coupling makes to the gap is from HSE06 made self-consistent with it.", "Coordinates of k are in the reciprocal axes of the conventional cell."], "values": {"band_gap_eV": 2.52, "gap_type": "indirect", "valence_top_at": "zone-boundary point k = (0.5, 0.5, −0.5)", "conduction_bottom_at": "Γ", "least_direct_gap_eV": 2.59, "least_direct_gap_at": "Γ", "band_gap_with_spin_orbit_eV": 2.46, "least_direct_gap_with_spin_orbit_eV": 2.53}, "structure": {"cell": {"a": 5.417, "b": 9.38, "c": 6.03, "beta": 109.15}, "sites": [["Li", "4g", 0, 0.3355, 0], ["Ag", "4h", 0, 0.1607, 0.5], ["Hg", "2a", 0, 0, 0], ["F", "4i", 0.2968, 0, 0.7989], ["F", "8j", 0.2424, 0.1894, 0.1975]], "relaxed_in": "r²SCAN", "starting_structure": "a calculated one from the Alexandria database"}, "ground_state": {"method": "r²SCAN", "program": "dft", "energy_above_hull_meV_per_atom": 68, "band_gap_eV": 1.16, "band_gap_with_spin_orbit_eV": 1.1, "magnetic_order": "none"}, "run_times": {"this_property": ["HSE06 single point with band energies, 2 runs (11 atoms): 7 s (3×3×3 k-mesh, bands at 1 k-point) and 30 s (100 k-points, bands at 5 k-points) on 16 vCPUs (Intel Xeon).", "HSE06+SOC single point with band energies (11 atoms, 3×3×3 k-mesh, bands at 1 k-point): 40 s on 16 vCPUs (Intel Xeon).", "Together these used 21 vCPU-minutes."]}}